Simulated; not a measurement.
{"formula": "V5Ge3", "space_group": "I4/mcm", "property": "relaxed structure and ground state", "method": {"name": "r²SCAN", "program": "ABINIT 10.8.3", "in_general": "The crystal is relaxed with density functional theory in ABINIT, a plane-wave PAW code, using r²SCAN, a meta-GGA functional, with spin. DFT starts from a learned potential's guess (PET-MAD or PET-OMat) where that lies near the starting structure, and from the starting structure too where the guess goes far. A few collinear magnetic orders are tried wherever a moment survives, and the relaxation keeps the starting symmetry unless such an order lowers it. All this is at 0 K, for perfectly ordered crystals, without zero-point energy, spin–orbit coupling, a Hubbard U or long-range dispersion forces. ABINIT's PAW files are the JTH set, which was made with PBE.", "caveats": ["In our tests r²SCAN made most magnetic metals' net moments too large, a few by over half. A weak moment can be several times too large, and even a large one may not be real."]}, "notes": ["In our tests r²SCAN made most magnetic metals' net moments too large, a few by over half. A weak moment can be several times too large, and even a large one may not be real."], "values": {"volume_Å3_per_atom": 13.96, "density_g_per_cm3": 7.03, "formation_energy_eV_per_atom": -0.415, "band_gap_eV": 0.0, "magnetic_order": "antiferromagnetic", "net_spin_moment_μB_per_formula_unit": 0.0, "largest_atomic_spin_moment_μB": 1.1}, "structure": {"cell": {"a": 9.609, "c": 4.838}, "sites": [["V", "4b", 0, 0.5, 0.25], ["V", "16k", 0.0763, 0.2282, 0], ["Ge", "4a", 0, 0, 0.25], ["Ge", "8h", 0.1649, 0.6649, 0]], "relaxed_in": "r²SCAN", "starting_structure": "a calculated one from the Materials Project", "before_relaxation": {"space_group": "I4/mcm", "cell": {"a": 9.576, "c": 4.853}, "sites": [["V", "4b", 0, 0.5, 0.25], ["V", "16k", 0.0749, 0.2286, 0], ["Ge", "4a", 0, 0, 0.25], ["Ge", "8h", 0.1664, 0.6664, 0]]}}, "notes_on_the_results": {"notes": ["Relaxed V₅Ge₃: space group I4/mcm, 16 atoms in the primitive cell, 13.96 Å³ per atom, 7.03 g/cm³", "Neighbours: V1 has 10 V (2 at 2.42 and 8 at 2.97 Å) and 4 Ge at 2.55 Å. V2 has 6 Ge at 2.54 to 2.76 Å and 9 V at 2.66 to 3.27 Å. Ge1 has 2 Ge at 2.42 Å and 8 V at 2.61 Å. Ge2 has 10 V at 2.54 to 2.76 Å.", "Formation energy: −0.415 eV per atom, from bcc V (space group Im-3m) and Ge (space group Fd-3m).", "Magnetism: antiferromagnetic, with no net moment. Spins are opposed in all of the V2–V2 pairs at 2.66 Å and in all at 2.83 Å. The moments within atomic spheres, whose radii are about 0.4 of each atom's shortest bond and so grow with it, are V2 ±1.10 μB.", "This is the lowest state found from nine collinear starts. On the structure relaxed from parallel spins, rougher runs with fewer k-points give the states these energies in meV per magnetic atom, by the share of V2–V2 pairs that are opposed: this order (all at 2.64 Å), −19.1; no moments, 0. With each relaxed and with the full k-points, this state lies 24 meV per magnetic atom below the state without moments. The atoms that count as magnetic here are 4/5 of the V.", "Band gap (r²SCAN): none, so it is a metal. The density of states at the Fermi level, averaged over about 0.1 eV, is 0.34 per eV per atom."]}, "run_times": {"this_calculation": ["ABINIT, r²SCAN single point, 12 runs: from 8.0 min (16 atoms, 256 k-points) to 87 min (32 atoms, 80 k-points, spin-polarised, light settings) on 16 vCPUs, summing to 6.9 h.", "The learned potential PET-OMat, finite-difference Hessian to precondition DFT's relaxation, 3 runs (16 atoms): 7 to 15 s each on 4 vCPUs, summing to 33 s.", "ABINIT, r²SCAN relaxation, 3 runs (16 atoms, 3 steps): from 24 min (81 k-points) to 52 min (96 k-points, spin-polarised) on 16 vCPUs (AMD EPYC), summing to 1.7 h.", "ABINIT, r²SCAN single point with band energies (16 atoms, 192 k-points, bands at 101 k-points, spin-polarised): 67 min on 16 vCPUs (AMD EPYC).", "Together these used 157 vCPU-hours."]}}